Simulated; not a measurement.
{"subject": "Segregation of Sn to the coincidence interface of Cu(111) with Al-terminated wurtzite AlN(0001)", "series": ["Guests at the coincidence interface of Cu(111) with Al-terminated wurtzite AlN(0001), in which the guest changes", "Sn at the interfaces of Cu (fcc), in which the other material or the faces that meet changes"], "method": "Plane-wave PAW r²SCAN, at a cutoff of 510 eV, with no spin–orbit coupling, zero-point energy or entropy. The periodic cell has 163 sites and one guest for every 0.72 nm² of the interface, 9.1 Å from its images. Its size is fixed, and its second interface, whose atoms are held, is 14.5 Å away across the Cu. The learned potential PET-MAD proposed forms at the interface from 25 starts. r²SCAN relaxed 7 of those forms, mostly the likeliest to be lowest. The perfect crystal, in a cell of 108 sites, was searched likewise. The starts had the guest both on sites and in holes, and an atom that it replaces goes to the perfect crystal. A guest beside a vacancy wasn't tried, and a large one may lie lower there. Nor was it tried on the sites of the AlN or inside that, where it may lie lower. Relaxations ran to 0.015 eV/Å, looser than the program's default, on 6 k-points with a Gaussian smearing of 0.25 eV. Each energy is a single point on 34 k-points, at a smearing of 0.15 eV, with a search for lower electronic states, extrapolated to no smearing. In those the program solves a few k-points and interpolates to the rest, which isn't its default, and the search's trials take a coarser mesh. The other cells' meshes are about as dense. The other methods are such single points on r²SCAN's lowest structures, scaled to their own volume of Cu: PBEsol (480 eV, lengths × 0.9964) and RPBE (480 eV, lengths × 1.0269). Neighbours are an element's atoms up to 1.25 times as far as its nearest. A Bader charge is left out where the program warned that the basins are ill-defined. A segregation energy is a form's energy less that of the guest's lowest form in the perfect crystal, so a negative one means that the interface binds it. Whether the guest would dissolve or precipitate isn't tested.", "known_errors": "In our tests on 6 cases at interfaces, twice the area moved the lowest segregation energy by 0.04 eV on average (8% of the mean size, and at most 0.11 eV), and the change in the work of separation by 0.07 eV on average (8% of the mean size, and at most 0.18 eV). Harder searches on other potentials found a form over 0.05 eV lower, in the bulk or at the interface, in none of 20 random cases, and on the faces in 4 of 20. None of those tests had a compound wire or SiO2. ", "lab_check": "Too few measurements could be compared to pass or fail our segregation energies at interfaces. Against the only one, a loosely measured enthalpy at Al's interface with Al₂O₃, r²SCAN bound the guest too weakly, by 57% of the measured size.", "clean_interface": {"method": "r²SCAN", "surface_cells_of_wire_and_partner": [13, 9], "angle_between_their_shortest_lattice_vectors_deg": 13.9, "wire_strain_percent": 0, "partner_principal_strains_percent": [-2.2, -2.2], "wire_thickness_A": 14.5, "partner_thickness_A": 10.4, "wire_atoms_in_a_full_layer": 13, "wire_atoms_added_at_the_interface": 0, "wires_outer_layers": [{"atoms": 13, "spacing_from_the_partners_first_layer_A": 2.35}], "pairs_across_the_interface": {"Cu-Al": {"shortest_A": 2.49, "within_3.04_A": {"pairs_per_nm2": 26.4, "mean_A": 2.69}}, "Cu-N": {"shortest_A": 2.97}}, "work_of_separation_J_m2": 3.15, "work_of_parting_one_layer_within_the_wire_J_m2": 2.78, "found_by": "learned potentials' searches over translations and the number of the wire's atoms, with the lowest forms relaxed in r²SCAN. The orientation and termination were chosen, and the interface was kept sharp."}, "in_the_perfect_crystal": [{"form": "in place of Cu", "r²SCAN": {"site_without_the_guest": {"neighbours": "12 Cu at a mean 2.53 Å", "Voronoi_volume_A3": 11.4}, "guest_to_neighbours_A": {"Cu": [2.62, 2.62, 2.62, 2.62, 2.62, 2.62, 2.62, 2.62, 2.62, 2.62, 2.62, 2.62]}, "guest_Voronoi_volume_A3": 12.7, "largest_move_of_the_host_A": 0.09, "guest_Bader_charge_e": 0.35, "guest_Hirshfeld_moment_muB": 0.0}, "PBEsol": {"guest_Hirshfeld_moment_muB": 0.0}, "RPBE": {"guest_Hirshfeld_moment_muB": 0.0}}], "at_the_interface": [{"form": "in place of Cu, 1.3 Å from the plane", "such_places_per_nm2": 1.39, "r²SCAN": {"site_without_the_guest": {"neighbours": "9 Cu at a mean 2.51 Å and 1 Al at a mean 2.49 Å", "Voronoi_volume_A3": 12.3}, "guest_to_neighbours_A": {"Cu": [2.61, 2.61, 2.61, 2.62, 2.62, 2.62, 2.62, 2.63, 2.63], "Al": [2.68], "N": [3.55, 3.57, 3.58]}, "guest_Voronoi_volume_A3": 14.3, "largest_move_of_the_host_A": 0.27, "guest_Bader_charge_e": -0.11, "guest_Hirshfeld_moment_muB": 0.0, "segregation_energy_eV": -0.39}, "PBEsol": {"guest_Hirshfeld_moment_muB": 0.0}, "RPBE": {"guest_Hirshfeld_moment_muB": 0.0}}, {"form": "in place of Cu, 1.2 Å from the plane", "such_places_per_nm2": 4.17, "r²SCAN": {"site_without_the_guest": {"neighbours": "9 Cu at a mean 2.53 Å, 1 Al at a mean 2.55 Å and 4 N at a mean 3.72 Å", "Voronoi_volume_A3": 12.7}, "guest_to_neighbours_A": {"Cu": [2.59, 2.59, 2.62, 2.63, 2.63, 2.63, 2.63, 2.63, 2.64], "Al": [2.73, 3.28], "N": [3.34, 3.52, 4.03, 4.03]}, "guest_Voronoi_volume_A3": 14.3, "largest_move_of_the_host_A": 0.22, "guest_Bader_charge_e": -0.13, "guest_Hirshfeld_moment_muB": 0.0, "segregation_energy_eV": -0.34}}, {"form": "in place of Cu, 1.1 Å from the plane (the roomiest site)", "such_places_per_nm2": 4.17, "r²SCAN": {"site_without_the_guest": {"neighbours": "9 Cu at a mean 2.55 Å, 3 Al at a mean 2.93 Å and 3 N at a mean 3.48 Å", "Voronoi_volume_A3": 12.8}, "guest_to_neighbours_A": {"Cu": [2.6, 2.61, 2.62, 2.62, 2.62, 2.63, 2.64, 2.64, 2.65], "Al": [2.87, 2.97, 3.26], "N": [3.31, 3.59, 3.68]}, "guest_Voronoi_volume_A3": 14.2, "largest_move_of_the_host_A": 0.13, "guest_Bader_charge_e": -0.15, "guest_Hirshfeld_moment_muB": 0.0, "segregation_energy_eV": -0.32}}, {"form": "in place of Cu, 1.2 Å from the plane", "such_places_per_nm2": 4.17, "r²SCAN": {"site_without_the_guest": {"neighbours": "9 Cu at a mean 2.53 Å, 1 Al at a mean 2.54 Å and 3 N at a mean 3.60 Å", "Voronoi_volume_A3": 12.6}, "guest_to_neighbours_A": {"Cu": [2.6, 2.6, 2.6, 2.62, 2.62, 2.63, 2.63, 2.64, 2.65], "Al": [2.72, 3.32], "N": [3.24, 3.7, 3.91]}, "guest_Voronoi_volume_A3": 14.2, "largest_move_of_the_host_A": 0.23, "guest_Bader_charge_e": -0.11, "guest_Hirshfeld_moment_muB": 0.0, "segregation_energy_eV": -0.31}}, {"form": "in place of Cu, 1.1 Å from the plane", "such_places_per_nm2": 4.17, "r²SCAN": {"site_without_the_guest": {"neighbours": "9 Cu at a mean 2.55 Å, 3 Al at a mean 2.90 Å and 1 N at a mean 2.97 Å", "Voronoi_volume_A3": 12.8}, "guest_to_neighbours_A": {"Cu": [2.6, 2.61, 2.61, 2.62, 2.62, 2.63, 2.63, 2.65, 2.65], "Al": [2.88, 2.96, 3.33], "N": [3.09]}, "guest_Voronoi_volume_A3": 14.1, "largest_move_of_the_host_A": 0.19, "guest_Hirshfeld_moment_muB": 0.0, "segregation_energy_eV": -0.26}}, {"form": "in place of Cu, 3.2 Å from the plane", "such_places_per_nm2": 1.39, "r²SCAN": {"site_without_the_guest": {"neighbours": "12 Cu at a mean 2.55 Å", "Voronoi_volume_A3": 11.7}, "guest_to_neighbours_A": {"Cu": [2.6, 2.6, 2.6, 2.6, 2.6, 2.6, 2.66, 2.66, 2.66, 2.68, 2.68, 2.68]}, "guest_Voronoi_volume_A3": 13.0, "largest_move_of_the_host_A": 0.15, "guest_Bader_charge_e": 0.34, "guest_Hirshfeld_moment_muB": 0.0, "segregation_energy_eV": -0.11}}, {"form": "in place of Cu, 3.3 Å from the plane (the tightest site)", "such_places_per_nm2": 4.17, "r²SCAN": {"site_without_the_guest": {"neighbours": "12 Cu at a mean 2.52 Å", "Voronoi_volume_A3": 11.4}, "guest_to_neighbours_A": {"Cu": [2.6, 2.6, 2.6, 2.6, 2.6, 2.6, 2.62, 2.62, 2.62, 2.62, 2.63, 2.66]}, "guest_Voronoi_volume_A3": 12.6, "largest_move_of_the_host_A": 0.16, "guest_Bader_charge_e": 0.33, "guest_Hirshfeld_moment_muB": 0.0, "segregation_energy_eV": 0.11}}], "lowest_form": {"segregation_energy_eV": {"r²SCAN": -0.39, "PBEsol": -0.28, "RPBE": -0.36}, "agreement": "The methods agree on the sign. In r²SCAN, PBEsol and RPBE the interface binds the guest. They span 0.11 eV, or 28% of the largest."}, "cohesion": {"method": "The cell is parted between its two materials by 13 Å of vacuum, with a dipole correction, and relaxed. The change in the work of separation is the guest's energy on the faces less that in its lowest form at the interface (Rice and Wang's measure), so a positive one strengthens it and a negative one embrittles it. This is ideal brittle parting, with no plasticity, and it matters only as far as the guest gathers there. r²SCAN relaxed 4 of the potential's forms on the faces. The two materials stay joined at the cell's second interface.", "lab_check": "This sort missed its lab check, of the sign of a guest's effect on adhesion. With the guest in the lowest form that counted on either face, r²SCAN (in some cases r²SCAN+rVV10) had the right sign in 12 of 13 cases where it lowers a measured adhesion, and in 6 of 11 where it raises one (3 of 11 before we found values on oxides' faces unsound, and stopped counting them). With the guest kept on the wire's face those were 9 of 13 and 9 of 11. Most of the measurements are loose, and a bare face can be far more reactive than a real one.", "doubts": ["Some of these results are doubtful; see the notes after them."], "with_the_guest_on_the_face_of_the_wire": {"form": "in place of Cu, 0.6 Å beyond the outermost plane of the face of Cu", "r²SCAN": {"site_without_the_guest": {"neighbours": "9 Cu at a mean 2.52 Å"}, "guest_off_that_site_A": 0.63, "guest_to_neighbours_A": {"Cu": [2.64, 2.64, 2.64, 2.64, 2.64, 2.64, 3.02, 3.03, 3.03]}, "largest_move_of_the_host_A": 0.07, "guest_Bader_charge_e": 0.22, "guest_Hirshfeld_moment_muB": 0.0, "change_in_work_function_eV": -0.1, "segregation_energy_eV": -1.5}, "PBEsol": {"guest_Hirshfeld_moment_muB": 0.0}, "RPBE": {"guest_Hirshfeld_moment_muB": 0.0}, "change_in_work_of_separation_eV_per_guest": {"r²SCAN": -1.11, "PBEsol": -1.14, "RPBE": -0.82}, "at_this_coverage": {"r²SCAN": {"J_m2": -0.25, "percent_of_the_clean_work": -7.8}}, "agreement": "The methods agree on the sign. In r²SCAN, PBEsol and RPBE it lowers the work of separation of the interface. They span 0.32 eV, or 28% of the largest."}, "with_the_guest_on_the_face_of_the_other_material": {"form": "added, 2.4 Å beyond the outermost plane of the face of AlN", "r²SCAN": {"guest_to_neighbours_A": {"Al": [2.82, 2.86, 2.87], "N": [3.3]}, "largest_move_of_the_host_A": 0.49, "guest_Bader_charge_e": -0.61, "guest_Hirshfeld_moment_muB": 0.09, "change_in_work_function_eV": -0.08, "segregation_energy_eV": -1.4}, "PBEsol": {"guest_Hirshfeld_moment_muB": 0.04}, "RPBE": {"guest_Hirshfeld_moment_muB": 0.05}, "change_in_work_of_separation_eV_per_guest": {"r²SCAN": -1.01, "PBEsol": -1.22, "RPBE": -1.25}, "at_this_coverage": {"r²SCAN": {"J_m2": -0.22, "percent_of_the_clean_work": -7.1}}, "agreement": "The methods agree on the sign. In r²SCAN, PBEsol and RPBE it lowers the work of this parting, which isn't the easiest. They span 0.24 eV, or 19% of the largest."}, "notes_on_the_results": {"doubts": ["In r²SCAN, PBEsol and RPBE, on the faces, the cell without the guest is magnetic, and the guest can change its moments.", "The clean Cu parts more easily within itself, so this isn't where the joint would break, and its own atoms may also gain by staying on the other face."]}}, "structure": {"about": "The lowest form at the interface, relaxed in r²SCAN, in Å, from the guest outwards. The interface is normal to z.", "cell": [[8.849, 2.19, 0.0], [-6.321, 6.569, 0.0], [0.0, 0.0, 24.834]], "atoms": "Sn 0.00 0.00 0.00; Cu 1.29 -2.26 -0.03; Cu -2.61 0.01 -0.04; Cu 1.31 2.26 -0.03; Cu -0.01 -1.50 -2.15; Cu 1.31 0.75 -2.15; Cu -1.29 0.76 -2.15; Cu -1.31 -2.27 -0.03; Cu -1.31 2.27 -0.03; Cu 2.63 0.00 -0.02; Al 0.01 0.03 2.68; N -1.27 -1.22 3.08; N 1.73 -0.46 3.09; N -0.43 1.76 3.08; Cu 2.53 -1.46 -2.08; Cu -2.53 -1.46 -2.08; Cu 0.00 2.93 -2.08; Al -2.94 -0.72 2.39; Al 2.13 -2.16 2.39; Al -0.83 -2.92 2.39; Al 0.84 2.95 2.39; Al -2.12 2.23 2.39; Al 2.98 0.77 2.39; Cu 3.78 -2.18 0.13; Cu -3.80 2.19 0.06; Cu 1.25 -3.67 -2.09; Cu -3.80 0.75 -2.09; Cu 2.55 2.92 -2.09; Cu 3.83 0.75 -2.07; Cu -1.27 -3.69 -2.07; Cu -2.56 2.94 -2.07; Cu 1.27 -0.73 -4.17; Cu -1.27 -0.72 -4.17; Cu 0.00 1.47 -4.17; N 0.86 -3.38 3.04; N -3.36 0.99 3.04; N 2.53 2.46 3.04; Cu -5.05 0.01 0.07; Cu 5.07 0.01 0.13; Cu -0.01 -2.93 -4.15; Cu 2.55 1.46 -4.15; Cu -2.54 1.48 -4.15; Al -1.27 -1.21 4.99; Al 1.72 -0.47 4.99; Al -0.42 1.75 4.99; N 0.01 0.02 5.54; N 3.80 -2.65 3.06; N 4.65 0.27 3.06; Cu 5.06 -1.46 -1.99; Cu -2.53 -2.92 -4.11; Cu 3.80 -0.72 -4.11; Cu -1.27 3.66 -4.11; Cu 2.52 -2.91 -4.14; Cu -3.78 -0.72 -4.14; Cu 1.27 3.64 -4.14; Al -5.05 1.48 2.37; Al 5.07 -1.44 2.40; Al 0.85 -3.38 4.95; Al -3.36 1.00 4.95; Al 2.54 2.46 4.95; Cu 0.00 0.01 -6.22; N -0.83 -2.91 5.58; N -2.95 -0.70 5.58; N 2.12 -2.17 5.58; N -2.11 2.22 5.58; N 2.97 0.76 5.58; N 0.86 2.95 5.58; Cu -6.32 2.19 0.06; Cu 6.32 -2.20 0.13; Cu -1.27 -2.18 -6.20; Cu 1.26 -2.18 -6.21; Cu 2.54 0.01 -6.20; Cu -2.52 0.02 -6.21; Cu -1.26 2.21 -6.20; Cu -5.06 1.47 -4.16; Cu 1.28 2.20 -6.21; Al 3.80 -2.65 4.96; Al 4.65 0.27 4.96; Al 0.01 0.03 7.46; Cu 3.79 -2.18 -6.18; Cu -3.79 2.21 -6.20; N 6.75 -1.92 3.06; N -5.05 1.48 5.56; N 5.07 -1.43 5.57; Cu 5.06 0.01 -6.18; Cu -5.05 0.01 -6.20; Al -0.83 -2.90 7.48; Al -2.95 -0.70 7.48; Al 2.12 -2.17 7.48; Al -2.10 2.22 7.47; Al 2.97 0.76 7.47; Al 0.86 2.95 7.48; N -1.26 -1.19 8.05; N 1.70 -0.46 8.05; N -0.41 1.73 8.05; Cu 0.01 -1.44 -8.27; Cu -1.26 0.74 -8.27; Cu 1.27 0.74 -8.27; Al 6.75 -1.92 4.96; Cu -2.52 -1.44 -8.25; Cu 2.53 -1.45 -8.25; Cu 0.01 2.93 -8.25; N 0.85 -3.39 8.09; N -3.37 1.00 8.09; N 2.55 2.46 8.09; Cu -1.25 -3.63 -8.24; Cu 3.79 0.75 -8.24; Cu -2.52 2.93 -8.24; Cu 1.27 -3.63 -8.25; Cu 6.33 -2.18 -6.18; Cu -3.79 0.75 -8.25; Cu 2.54 2.94 -8.25; Cu -6.32 2.20 -6.20; Al -5.05 1.49 7.46; Al 5.07 -1.43 7.47; N 3.80 -2.64 8.09; N 4.65 0.26 8.09; Cu 5.06 -1.44 -8.23; Al -1.26 -1.19 9.96; Al 1.69 -0.46 9.96; Al -0.41 1.73 9.96; Cu -1.25 -0.73 -10.35; Cu 1.28 -0.69 -10.35; Cu -0.01 1.48 -10.35; N 0.01 0.03 10.49; Al 0.85 -3.38 9.99; Al -3.36 1.00 9.99; Al 2.54 2.46 9.99; N 6.74 -1.92 8.09; Cu 0.06 -2.89 -10.33; Cu -2.54 1.44 -10.33; Cu 2.51 1.52 -10.33; Cu -2.50 -2.89 -10.27; Cu 3.79 -0.69 -10.27; Cu -1.27 3.65 -10.27; N -0.84 -2.89 10.57; N -2.94 -0.70 10.57; N 2.12 -2.17 10.57; N -2.09 2.22 10.57; N 2.96 0.75 10.57; N 0.85 2.94 10.57; Al 3.81 -2.65 9.99; Cu -3.80 -0.71 -10.31; Cu 2.55 -2.91 -10.31; Al 4.64 0.27 9.99; Cu 1.28 3.69 -10.31; Cu -5.05 1.48 -10.31; N -5.05 1.49 10.65; N 5.07 -1.43 10.67; Al 6.75 -1.92 9.99; Cu 0.01 0.03 -12.38; Cu -1.16 -2.29 -12.36; Cu 2.60 0.18 -12.36; Cu -1.42 2.20 -12.36; Cu 1.41 -2.11 -12.38; Cu -2.54 -0.12 -12.38; Cu 1.16 2.30 -12.38; Cu 3.82 -2.09 -12.29; Cu -3.82 2.20 -12.36; Cu 5.12 -0.02 -12.29; Cu -5.04 0.07 -12.36; Cu 6.26 -2.19 -12.29; Cu -6.28 2.19 -12.36"}, "run_times": ["relaxations with the learned potential PET-MAD, which propose the guest's sites, 3 runs (108 to 163 atoms): 125 to 571 s each on 16 vCPUs (AMD EPYC, Intel Xeon).", "r²SCAN relaxation, 13 runs (108 to 163 atoms): 95 to 1,447 s each on 8 vCPUs (AMD EPYC, Intel Xeon).", "r²SCAN single point, with a search for lower electronic states, in the DFT code (108 atoms): 36 s on one H200.", "r²SCAN single point, with a search for lower electronic states, in the DFT code, 2 runs (108 to 163 atoms): 709 to 1,347 s each on 16 vCPUs (AMD EPYC, Intel Xeon).", "PBEsol stresses of the perfect crystal, for its lattice, in the DFT code (1 atoms): 4 s on 16 vCPUs (AMD EPYC).", "PBEsol single point, with a search for lower electronic states, in the DFT code, 2 runs (108 to 163 atoms): 389 to 1,280 s each on 16 vCPUs (AMD EPYC).", "PBEsol single point, with a search for lower electronic states, in the DFT code (108 atoms): 22 s on one H200.", "RPBE stresses of the perfect crystal, for its lattice, in the DFT code (1 atoms): 5 s on 16 vCPUs (AMD EPYC).", "RPBE single point, with a search for lower electronic states, in the DFT code, 2 runs (108 to 163 atoms): 456 to 854 s each on 16 vCPUs (AMD EPYC, Intel Xeon).", "RPBE single point, with a search for lower electronic states, in the DFT code, 5 runs (108 to 164 atoms): 29 to 86 s each on one H100.", "r²SCAN single point, with a search for lower electronic states, in the DFT code, 10 runs (163 to 164 atoms): 47 to 125 s each on one H100.", "PBEsol single point, with a search for lower electronic states, in the DFT code, 4 runs (163 to 164 atoms): 35 to 105 s each on one H100.", "r²SCAN relaxation, 8 runs (163 to 164 atoms): 27 to 72 s each on one H100."]}